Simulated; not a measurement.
{"material": "AuAl₂ on Ge(001)", "family": "metallic compounds on silicon and germanium", "design": {"semiconductor": "Ge", "face": "(001)", "contact": "AuAl2"}, "name": "AuAl₂ on Ge(001)", "semiconductor": "Ge", "semiconductor_face": "(001)", "contact": "AuAl2", "contact_structure": "fluorite type", "contact_space_group": "Fm-3m", "spin": "none, so any magnetic order is left out", "terminating_element": null, "segregated_element": null, "method": "Periodic cells of alternating semiconductor and contact, each with two interfaces and its own orientation of the contact, which takes the strain. The learned potential PET-MAD chose each cell's endings and arrangement. Our DFT code then relaxed all but the semiconductor's middle in r²SCAN (PAW, 480 eV). A barrier joins r²SCAN's Fermi level to the bulk's HSE06 band edges through the electrostatic potential in that middle, with spin–orbit coupling in the valence edge. It and the interface energy are means of the cell's two interfaces. The interface energy is against the bulk semiconductor and the strained contact, whose strain energy is the learned potential's, at the chemical potentials given, which are in the middle of any range that is left free, and against the pure element for any added atoms. That with no reservoir has each cell at the potentials that favour it least, of those that the two crystals allow. A relaxation has settled once its forces are under 0.12 eV/Å and the next step promises under 0.03 eV, or once they are under 0.35 eV/Å and two steps have gained under 0.03 eV.", "check_against_measurements": {"summary": "This method failed its comparison with measurements on such contacts. Against published barriers of 12 compound contacts on Si and Ge, half of them sputtered nitrides and most with one reading, it was 0.30 eV off (root mean square). The difference between two contacts was 0.36 eV off, which is worse than the 0.26 eV of predicting none, and had the right sign in only 7 of 18 pairs that differ by 0.2 eV or more. Three of the nitrides, including the worst miss, had an amorphous layer at the interface, which the calculation lacks, but it fails without them too. SiGe and interface energies are unchecked. So these values are this method's, and aren't known to be a real contact's.", "properties": {}}, "known_limit": "In the comparison with measurements, six of the seven contacts on Ge whose electron barriers were calculated under 0.35 eV measure 0.49 to 0.60 eV. So a low calculated electron barrier on Ge, or a high one for holes, is probably not a real contact's.", "notes": ["every interface is clean and at 0 K; the search lets the outer 3 to 4 Å of each crystal mix, which for a reactive metal can take up most or all of the contact, as that may be only 11 Å thick", "the search is short and can miss the lowest arrangement, and the barriers have no image lowering or band bending", "the k-mesh is shifted to leave out the zone's centre, so states at a band's very edge aren't sampled; a negative barrier means that the Fermi level lies in the band, and its size is rough", "VASP supplied the band edges' small steps from the k-mesh to the true extrema, and the spin–orbit shift"], "caution": "Some of these results are doubtful; see the notes after them.", "electron_barrier_eV": 0.69, "hole_barrier_eV": -0.04, "hse06_band_gap_eV": 0.65, "interface_energy_J_per_m2": 0.95, "interface_energy_with_no_reservoir_J_per_m2": 1.11, "values_are": "means over the cells", "cells_without_a_result": 0, "barrier_standard_error_eV": 0.07, "barrier_standard_error_is": "from the 0.14 eV by which such a contact's cells usually scatter", "chemical_potentials_against_the_elements_eV": {"Ge": 0.0, "Au": -0.73, "Al": -0.36}, "cells": [{"contact_face": "(100)", "contact_strains_percent": [-5.6, -5.6], "area_angstrom2": 64.4, "formula": "Al32Au20Ge76", "electron_barrier_eV": 0.64, "hole_barrier_eV": 0.01, "interface_energy_J_per_m2": 0.77, "k_mesh": [4, 4, 1], "largest_force_eV_per_angstrom": 0.036, "relaxation_settled": true, "thickest_mixed_layer_angstrom": 0.0, "contact_atoms": 52, "contact_atoms_over_3.6_angstrom_from_the_semiconductors": 36, "structure_from_the_learned_potential": {"lattice_angstrom": [[8.027, 0.0, 0.0], [0.0, 8.027, 0.0], [-4.038, -4.02, 41.784]], "species": ["Au", "Au", "Au", "Au", "Al", "Al", "Al", "Al", "Al", "Al", "Al", "Al", "Au", "Au", "Au", "Au", "Ge", "Ge", "Ge", "Ge", "Ge", "Ge", "Ge", "Ge", "Ge", "Ge", "Ge", "Ge", "Ge", "Ge", "Ge", "Ge", "Ge", "Ge", "Ge", "Ge", "Ge", "Ge", "Ge", "Ge", "Ge", "Ge", "Ge", "Ge", "Ge", "Ge", "Ge", "Ge", "Ge", "Ge", "Ge", "Ge", "Ge", "Ge", "Ge", "Ge", "Ge", "Ge", "Ge", "Ge", "Ge", "Ge", "Ge", "Ge", "Ge", "Ge", "Ge", "Ge", "Ge", "Ge", "Ge", "Ge", "Ge", "Ge", "Ge", "Ge", "Ge", "Ge", "Ge", "Ge", "Ge", "Ge", "Ge", "Ge", "Ge", "Ge", "Ge", "Ge", "Ge", "Ge", "Ge", "Ge", "Au", "Au", "Au", "Au", "Al", "Al", "Al", "Al", "Al", "Al", "Al", "Al", "Au", "Au", "Au", "Au", "Al", "Al", "Al", "Al", "Al", "Al", "Al", "Al", "Au", "Au", "Au", "Au", "Al", "Al", "Al", "Al", "Al", "Al", "Al", "Al"], "cartesian_positions_angstrom": [[4.025, 2.014, -17.626], [8.039, 6.027, -17.626], [8.039, 2.014, -17.626], [4.025, 6.027, -17.626], [6.03, 2.016, -15.998], [2.017, 2.016, -15.998], [2.017, 6.029, -15.998], [6.03, 6.029, -15.998], [4.025, 8.035, -15.987], [4.025, 4.022, -15.987], [8.038, 8.035, -15.987], [8.038, 4.022, -15.987], [2.018, 4.023, -14.397], [6.031, 8.036, -14.397], [6.031, 4.023, -14.397], [2.018, 8.036, -14.397], [8.039, 4.02, -12.836], [4.026, 4.02, -12.836], [8.039, 8.033, -12.836], [4.025, 8.033, -12.836], [8.036, 2.014, -11.399], [8.036, 6.028, -11.399], [4.023, 6.028, -11.399], [4.023, 2.014, -11.399], [2.016, 6.027, -9.973], [6.029, 2.014, -9.973], [2.016, 2.014, -9.973], [6.029, 6.027, -9.973], [6.026, 4.02, -8.539], [2.013, 8.033, -8.539], [2.013, 4.02, -8.539], [6.026, 8.033, -8.539], [8.032, 0.004, -7.11], [8.032, 4.017, -7.11], [4.019, 4.017, -7.11], [4.019, 0.004, -7.11], [4.014, 6.023, -5.682], [4.014, 2.01, -5.682], [0.001, 6.023, -5.682], [0.001, 2.01, -5.682], [6.02, 2.007, -4.257], [6.02, 6.02, -4.257], [2.007, 2.007, -4.257], [2.007, 6.02, -4.257], [6.02, 4.013, -2.838], [6.02, 8.027, -2.838], [2.007, 4.013, -2.838], [2.007, 8.027, -2.838], [0.0, 0.0, -1.419], [0.0, 4.013, -1.419], [4.013, 0.0, -1.419], [4.013, 4.013, -1.419], [0.0, 2.007, 0.0], [0.0, 6.02, 0.0], [4.013, 2.007, 0.0], [4.013, 6.02, 0.0], [2.007, 6.02, 1.419], [2.007, 2.007, 1.419], [6.02, 6.02, 1.419], [6.02, 2.007, 1.419], [2.007, 8.027, 2.838], [2.007, 4.013, 2.838], [6.02, 8.027, 2.838], [6.02, 4.013, 2.838], [4.013, 4.013, 4.257], [4.013, 0.0, 4.257], [8.027, 4.013, 4.257], [8.027, 0.0, 4.257], [4.01, 6.02, 5.683], [4.01, 2.006, 5.683], [8.023, 6.02, 5.683], [8.023, 2.006, 5.683], [2.002, 2.003, 7.11], [6.015, 6.016, 7.11], [2.002, 6.016, 7.11], [6.015, 2.003, 7.11], [1.999, 4.009, 8.54], [6.012, 8.023, 8.539], [1.999, 8.023, 8.539], [6.012, 4.009, 8.539], [8.017, 4.007, 9.973], [8.017, 8.02, 9.973], [4.004, 4.007, 9.973], [4.004, 8.02, 9.973], [4.002, 6.013, 11.4], [8.016, 6.013, 11.4], [8.016, 1.999, 11.4], [4.002, 1.999, 11.4], [1.995, 6.017, 12.834], [1.995, 2.004, 12.834], [6.008, 2.004, 12.834], [6.008, 6.017, 12.834], [6.007, 4.01, 14.396], [1.994, 4.01, 14.396], [1.994, 8.023, 14.396], [6.007, 8.023, 14.396], [6.006, 2.002, 15.98], [1.993, 2.002, 15.98], [1.993, 6.016, 15.98], [6.006, 6.016, 15.98], [3.999, 4.012, 15.996], [8.012, 8.025, 15.996], [3.999, 8.025, 15.996], [8.012, 4.012, 15.996], [8.014, 2.006, 17.624], [4.0, 6.019, 17.624], [4.0, 2.006, 17.624], [8.014, 6.019, 17.624], [3.999, 4.013, 19.251], [3.999, 8.027, 19.251], [8.012, 4.013, 19.251], [8.012, 8.027, 19.251], [6.006, 2.006, 19.26], [6.006, 6.02, 19.26], [1.992, 2.006, 19.26], [1.992, 6.02, 19.26], [1.994, 8.026, 20.891], [1.994, 4.012, 20.891], [6.007, 8.026, 20.891], [6.007, 4.012, 20.891], [1.993, 2.007, 22.526], [1.993, 6.021, 22.526], [6.007, 2.007, 22.526], [6.007, 6.021, 22.526], [3.999, 8.028, 22.522], [3.999, 4.015, 22.522], [8.013, 8.028, 22.522], [8.013, 4.015, 22.522]]}, "structure_relaxed_in_r2scan": {"lattice_angstrom": [[8.027, 0.0, 0.0], [0.0, 8.027, 0.0], [-4.035, -4.019, 41.692]], "species": ["Au", "Au", "Au", "Au", "Al", "Al", "Al", "Al", "Al", "Al", "Al", "Al", "Au", "Au", "Au", "Au", "Ge", "Ge", "Ge", "Ge", "Ge", "Ge", "Ge", "Ge", "Ge", "Ge", "Ge", "Ge", "Ge", "Ge", "Ge", "Ge", "Ge", "Ge", "Ge", "Ge", "Ge", "Ge", "Ge", "Ge", "Ge", "Ge", "Ge", "Ge", "Ge", "Ge", "Ge", "Ge", "Ge", "Ge", "Ge", "Ge", "Ge", "Ge", "Ge", "Ge", "Ge", "Ge", "Ge", "Ge", "Ge", "Ge", "Ge", "Ge", "Ge", "Ge", "Ge", "Ge", "Ge", "Ge", "Ge", "Ge", "Ge", "Ge", "Ge", "Ge", "Ge", "Ge", "Ge", "Ge", "Ge", "Ge", "Ge", "Ge", "Ge", "Ge", "Ge", "Ge", "Ge", "Ge", "Ge", "Ge", "Au", "Au", "Au", "Au", "Al", "Al", "Al", "Al", "Al", "Al", "Al", "Al", "Au", "Au", "Au", "Au", "Al", "Al", "Al", "Al", "Al", "Al", "Al", "Al", "Au", "Au", "Au", "Au", "Al", "Al", "Al", "Al", "Al", "Al", "Al", "Al"], "cartesian_positions_angstrom": [[4.02, 2.011, -17.602], [8.034, 6.025, -17.602], [8.034, 2.011, -17.602], [4.02, 6.025, -17.602], [6.027, 2.011, -15.962], [2.014, 2.011, -15.962], [2.014, 6.025, -15.962], [6.027, 6.025, -15.962], [4.02, 8.032, -15.977], [4.02, 4.018, -15.977], [8.034, 8.032, -15.977], [8.034, 4.018, -15.977], [2.014, 4.018, -14.404], [6.027, 8.031, -14.404], [6.027, 4.018, -14.404], [2.014, 8.031, -14.404], [8.033, 4.017, -12.835], [4.02, 4.017, -12.835], [8.033, 8.03, -12.835], [4.02, 8.03, -12.835], [8.032, 2.01, -11.421], [8.032, 6.023, -11.421], [4.019, 6.023, -11.421], [4.019, 2.01, -11.421], [2.012, 6.023, -9.985], [6.025, 2.01, -9.985], [2.012, 2.01, -9.985], [6.025, 6.023, -9.985], [6.023, 4.016, -8.556], [2.01, 8.029, -8.556], [2.01, 4.016, -8.556], [6.023, 8.029, -8.556], [8.03, 0.002, -7.122], [8.03, 4.015, -7.122], [4.016, 4.015, -7.122], [4.016, 0.002, -7.122], [4.014, 6.022, -5.689], [4.014, 2.008, -5.689], [0.0, 6.022, -5.689], [0.0, 2.008, -5.689], [6.02, 2.007, -4.257], [6.02, 6.02, -4.257], [2.007, 2.007, -4.257], [2.007, 6.02, -4.257], [6.02, 4.013, -2.838], [6.02, 8.027, -2.838], [2.007, 4.013, -2.838], [2.007, 8.027, -2.838], [0.0, 0.0, -1.419], [0.0, 4.013, -1.419], [4.013, 0.0, -1.419], [4.013, 4.013, -1.419], [0.0, 2.007, 0.0], [0.0, 6.02, 0.0], [4.013, 2.007, 0.0], [4.013, 6.02, 0.0], [2.007, 6.02, 1.419], [2.007, 2.007, 1.419], [6.02, 6.02, 1.419], [6.02, 2.007, 1.419], [2.007, 8.027, 2.838], [2.007, 4.013, 2.838], [6.02, 8.027, 2.838], [6.02, 4.013, 2.838], [4.013, 4.013, 4.257], [4.013, 0.0, 4.257], [8.027, 4.013, 4.257], [8.027, 0.0, 4.257], [4.01, 6.02, 5.69], [4.01, 2.007, 5.69], [8.023, 6.02, 5.69], [8.023, 2.007, 5.69], [2.002, 2.005, 7.125], [6.016, 6.018, 7.125], [2.002, 6.018, 7.125], [6.016, 2.005, 7.125], [2.0, 4.012, 8.56], [6.013, 8.025, 8.56], [2.0, 8.025, 8.56], [6.013, 4.011, 8.559], [8.019, 4.01, 9.99], [8.019, 8.024, 9.99], [4.006, 4.01, 9.99], [4.006, 8.024, 9.99], [4.004, 6.017, 11.429], [8.017, 6.017, 11.429], [8.017, 2.004, 11.429], [4.004, 2.004, 11.429], [1.997, 6.018, 12.846], [1.997, 2.005, 12.846], [6.01, 2.005, 12.846], [6.01, 6.018, 12.846], [6.008, 4.011, 14.418], [1.994, 4.011, 14.418], [1.994, 8.025, 14.418], [6.008, 8.025, 14.418], [6.006, 2.005, 15.994], [1.993, 2.005, 15.994], [1.993, 6.018, 15.994], [6.006, 6.018, 15.994], [4.0, 4.012, 15.979], [8.013, 8.025, 15.979], [4.0, 8.025, 15.979], [8.013, 4.012, 15.979], [8.013, 2.006, 17.624], [4.0, 6.019, 17.624], [4.0, 2.006, 17.624], [8.013, 6.019, 17.624], [3.999, 4.012, 19.253], [3.999, 8.025, 19.253], [8.012, 4.012, 19.253], [8.012, 8.025, 19.253], [6.006, 2.006, 19.252], [6.006, 6.019, 19.252], [1.993, 2.006, 19.252], [1.993, 6.019, 19.252], [1.992, 8.026, 20.86], [1.992, 4.012, 20.86], [6.006, 8.026, 20.86], [6.006, 4.012, 20.86], [1.992, 2.006, 22.466], [1.992, 6.019, 22.466], [6.006, 2.006, 22.466], [6.006, 6.019, 22.466], [3.999, 8.026, 22.467], [3.999, 4.012, 22.467], [8.012, 8.026, 22.467], [8.012, 4.012, 22.467]]}}, {"contact_face": "(110)", "contact_strains_percent": [0.2, -5.6], "area_angstrom2": 96.6, "formula": "Al56Au28Ge114", "electron_barrier_eV": 0.69, "hole_barrier_eV": -0.04, "interface_energy_J_per_m2": 1.03, "k_mesh": [6, 2, 1], "largest_force_eV_per_angstrom": 0.073, "relaxation_settled": true, "thickest_mixed_layer_angstrom": 0.0, "contact_atoms": 84, "contact_atoms_over_3.6_angstrom_from_the_semiconductors": 60, "structure_from_the_learned_potential": {"lattice_angstrom": [[4.013, 4.013, 0.0], [-12.04, 12.04, 0.0], [3.984, -2.073, 42.944]], "species": ["Al", "Al", "Al", "Al", "Al", "Al", "Al", "Au", "Au", "Au", "Al", "Au", "Al", "Au", "Au", "Al", "Al", "Al", "Au", "Au", "Al", "Al", "Al", "Al", "Ge", "Ge", "Ge", "Ge", "Ge", "Ge", "Ge", "Ge", "Ge", "Ge", "Ge", "Ge", "Ge", "Ge", "Ge", "Ge", "Ge", "Ge", "Ge", "Ge", "Ge", "Ge", "Ge", "Ge", "Ge", "Ge", "Ge", "Ge", "Ge", "Ge", "Ge", "Ge", "Ge", "Ge", "Ge", "Ge", "Ge", "Ge", "Ge", "Ge", "Ge", "Ge", "Ge", "Ge", "Ge", "Ge", "Ge", "Ge", "Ge", "Ge", "Ge", "Ge", "Ge", "Ge", "Ge", "Ge", "Ge", "Ge", "Ge", "Ge", "Ge", "Ge", "Ge", "Ge", "Ge", "Ge", "Ge", "Ge", "Ge", "Ge", "Ge", "Ge", "Ge", "Ge", "Ge", "Ge", "Ge", "Ge", "Ge", "Ge", "Ge", "Ge", "Ge", "Ge", "Ge", "Ge", "Ge", "Ge", "Ge", "Ge", "Ge", "Ge", "Ge", "Ge", "Ge", "Ge", "Ge", "Ge", "Ge", "Ge", "Ge", "Ge", "Ge", "Ge", "Ge", "Ge", "Ge", "Ge", "Ge", "Ge", "Ge", "Ge", "Ge", "Ge", "Al", "Al", "Al", "Al", "Au", "Au", "Al", "Al", "Al", "Au", "Au", "Al", "Au", "Al", "Au", "Au", "Au", "Al", "Al", "Al", "Al", "Al", "Al", "Al", "Al", "Al", "Al", "Al", "Al", "Al", "Al", "Al", "Au", "Au", "Au", "Au", "Al", "Al", "Al", "Al", "Al", "Al", "Al", "Al", "Au", "Au", "Au", "Au", "Al", "Al", "Al", "Al", "Al", "Al", "Al", "Al", "Au", "Au", "Au", "Au"], "cartesian_positions_angstrom": [[-4.396, 7.447, -17.179], [-5.405, 12.451, -17.165], [-2.365, 9.456, -17.168], [-8.401, 15.444, -17.091], [0.639, 6.45, -17.072], [-7.426, 10.423, -17.109], [-1.391, 4.414, -17.036], [-4.893, 9.949, -17.18], [1.125, 3.906, -17.056], [-7.928, 12.925, -17.083], [-10.444, 13.411, -17.006], [-1.849, 6.966, -16.961], [-3.081, 5.767, -15.082], [-5.5, 6.512, -15.02], [-8.386, 9.395, -14.968], [-6.889, 13.882, -14.947], [0.114, 2.87, -14.928], [2.095, 4.898, -14.901], [-2.356, 3.372, -14.844], [-11.436, 12.355, -14.849], [-5.879, 8.991, -14.963], [-8.913, 11.918, -14.904], [-3.961, 10.884, -14.947], [-1.792, 8.08, -14.489], [-4.023, 7.945, -13.193], [-3.896, 3.944, -12.903], [-4.95, 12.099, -12.753], [-7.519, 12.169, -12.734], [0.829, 3.994, -12.692], [3.488, 4.034, -12.576], [-4.105, 9.97, -11.602], [-3.987, 6.02, -11.547], [0.125, 6.009, -11.41], [-8.094, 10.073, -11.419], [0.077, 2.048, -11.288], [-8.027, 14.065, -11.248], [-2.039, 10.032, -10.138], [-1.98, 6.009, -10.061], [-6.038, 9.945, -10.024], [-1.96, 2.104, -9.89], [-10.019, 10.133, -9.878], [-10.008, 13.983, -9.822], [-2.004, 8.04, -8.646], [-6.009, 12.011, -8.593], [-6.033, 7.961, -8.59], [2.031, 4.047, -8.514], [-2.01, 4.096, -8.5], [-10.021, 12.039, -8.373], [-4.005, 8.012, -7.172], [-4.013, 12.006, -7.138], [-0.034, 8.063, -7.132], [0.01, 4.056, -7.098], [-7.966, 12.024, -7.072], [3.994, 4.021, -7.037], [-8.018, 9.999, -5.685], [-8.022, 14.035, -5.659], [-4.015, 6.039, -5.691], [-4.016, 10.008, -5.702], [-0.002, 2.04, -5.669], [0.001, 6.058, -5.684], [-2.007, 10.033, -4.257], [-6.02, 10.033, -4.257], [2.007, 6.02, -4.257], [-2.007, 6.02, -4.257], [-6.02, 14.047, -4.257], [2.007, 2.007, -4.257], [-6.02, 8.027, -2.838], [-6.02, 12.04, -2.838], [-2.007, 4.013, -2.838], [-2.007, 8.027, -2.838], [-10.033, 12.04, -2.838], [2.007, 4.013, -2.838], [0.0, 8.027, -1.419], [-4.013, 8.027, -1.419], [4.013, 4.013, -1.419], [0.0, 4.013, -1.419], [-4.013, 12.04, -1.419], [-8.027, 12.04, -1.419], [-4.013, 6.02, 0.0], [-4.013, 10.033, 0.0], [0.0, 2.007, 0.0], [0.0, 6.02, 0.0], [-8.027, 10.033, 0.0], [-8.027, 14.047, 0.0], [2.007, 6.02, 1.419], [-2.007, 6.02, 1.419], [-6.02, 14.047, 1.419], [2.007, 2.007, 1.419], [-2.007, 10.033, 1.419], [-6.02, 10.033, 1.419], [-2.007, 4.013, 2.838], [-2.007, 8.027, 2.838], [-10.033, 12.04, 2.838], [2.007, 4.013, 2.838], [-6.02, 8.027, 2.838], [-6.02, 12.04, 2.838], [4.013, 4.013, 4.257], [0.0, 4.013, 4.257], [-4.013, 12.04, 4.257], [-8.027, 12.04, 4.257], [0.0, 8.027, 4.257], [-4.013, 8.027, 4.257], [-0.032, 2.01, 5.67], [-0.035, 6.02, 5.685], [-7.994, 10.026, 5.686], [-8.016, 14.043, 5.66], [-4.03, 6.023, 5.692], [-3.988, 10.037, 5.702], [1.998, 2.029, 7.04], [-6.006, 13.988, 7.073], [1.967, 6.01, 7.1], [-2.042, 6.053, 7.132], [-5.987, 10.036, 7.138], [-1.992, 10.026, 7.17], [-10.035, 12.031, 8.376], [-2.082, 4.017, 8.502], [1.976, 3.992, 8.519], [-5.955, 8.043, 8.588], [-5.994, 12.033, 8.595], [-2.017, 8.025, 8.644], [-11.976, 12.021, 9.83], [-8.13, 12.03, 9.879], [-0.092, 3.964, 9.899], [-7.94, 8.056, 10.022], [0.015, 7.997, 10.057], [-4.012, 8.066, 10.13], [-8.049, 14.052, 11.252], [-0.037, 1.931, 11.304], [-8.077, 10.107, 11.422], [0.022, 5.896, 11.414], [-4.01, 5.997, 11.529], [-3.952, 10.135, 11.594], [1.988, 2.529, 12.593], [2.03, 5.194, 12.714], [-6.16, 13.55, 12.743], [-6.092, 10.979, 12.745], [-1.938, 5.897, 12.891], [-5.935, 6.028, 13.169], [-2.049, 7.814, 14.464], [-4.847, 9.981, 14.907], [-9.897, 10.923, 14.92], [-6.979, 7.897, 14.93], [-10.332, 13.446, 14.877], [-1.35, 4.356, 14.836], [1.14, 3.925, 14.92], [-7.843, 12.913, 14.976], [-0.844, 1.883, 14.946], [-7.373, 10.401, 14.98], [-4.498, 7.504, 14.981], [-3.749, 5.081, 15.048], [-0.93, 7.857, 16.926], [-11.382, 12.45, 17.042], [2.136, 4.887, 17.085], [-6.884, 13.951, 17.117], [-3.912, 10.913, 17.141], [-2.392, 3.388, 17.021], [-8.396, 9.433, 17.12], [-0.409, 5.371, 17.054], [-9.405, 14.414, 17.12], [-3.422, 8.383, 17.119], [-6.414, 11.428, 17.169], [-5.425, 6.391, 17.132], [-7.896, 12.936, 19.303], [1.123, 3.894, 19.277], [-1.879, 6.875, 19.187], [-4.892, 9.898, 19.32], [-0.905, 1.843, 19.302], [-3.932, 4.836, 19.181], [-6.922, 7.884, 19.322], [-9.928, 10.899, 19.328], [-1.406, 4.356, 19.227], [-4.398, 7.367, 19.277], [-7.408, 10.408, 19.32], [-10.423, 13.412, 19.286], [-11.414, 12.418, 21.49], [-2.39, 3.369, 21.426], [-5.398, 6.378, 21.452], [-8.405, 9.405, 21.5], [-0.408, 5.347, 21.417], [-3.418, 8.37, 21.457], [-6.427, 11.388, 21.517], [-9.435, 14.388, 21.494], [-0.898, 7.87, 21.383], [-3.902, 10.896, 21.492], [-6.91, 13.91, 21.506], [2.114, 4.863, 21.504], [1.144, 3.887, 23.714], [-1.889, 6.876, 23.572], [-4.908, 9.884, 23.651], [-7.909, 12.905, 23.677], [-3.916, 4.844, 23.574], [-6.941, 7.859, 23.682], [-9.948, 10.88, 23.706], [-0.903, 1.831, 23.708], [-4.411, 7.366, 23.64], [-7.422, 10.386, 23.706], [-10.421, 13.404, 23.697], [-1.385, 4.353, 23.613]]}, "structure_relaxed_in_r2scan": {"lattice_angstrom": [[4.013, 4.013, 0.0], [-12.04, 12.04, 0.0], [3.98, -2.099, 42.832]], "species": ["Al", "Al", "Al", "Al", "Al", "Al", "Al", "Au", "Au", "Au", "Al", "Au", "Al", "Au", "Au", "Al", "Al", "Al", "Au", "Au", "Al", "Al", "Al", "Al", "Ge", "Ge", "Ge", "Ge", "Ge", "Ge", "Ge", "Ge", "Ge", "Ge", "Ge", "Ge", "Ge", "Ge", "Ge", "Ge", "Ge", "Ge", "Ge", "Ge", "Ge", "Ge", "Ge", "Ge", "Ge", "Ge", "Ge", "Ge", "Ge", "Ge", "Ge", "Ge", "Ge", "Ge", "Ge", "Ge", "Ge", "Ge", "Ge", "Ge", "Ge", "Ge", "Ge", "Ge", "Ge", "Ge", "Ge", "Ge", "Ge", "Ge", "Ge", "Ge", "Ge", "Ge", "Ge", "Ge", "Ge", "Ge", "Ge", "Ge", "Ge", "Ge", "Ge", "Ge", "Ge", "Ge", "Ge", "Ge", "Ge", "Ge", "Ge", "Ge", "Ge", "Ge", "Ge", "Ge", "Ge", "Ge", "Ge", "Ge", "Ge", "Ge", "Ge", "Ge", "Ge", "Ge", "Ge", "Ge", "Ge", "Ge", "Ge", "Ge", "Ge", "Ge", "Ge", "Ge", "Ge", "Ge", "Ge", "Ge", "Ge", "Ge", "Ge", "Ge", "Ge", "Ge", "Ge", "Ge", "Ge", "Ge", "Ge", "Ge", "Ge", "Ge", "Al", "Al", "Al", "Al", "Au", "Au", "Al", "Al", "Al", "Au", "Au", "Al", "Au", "Al", "Au", "Au", "Au", "Al", "Al", "Al", "Al", "Al", "Al", "Al", "Al", "Al", "Al", "Al", "Al", "Al", "Al", "Al", "Au", "Au", "Au", "Au", "Al", "Al", "Al", "Al", "Al", "Al", "Al", "Al", "Au", "Au", "Au", "Au", "Al", "Al", "Al", "Al", "Al", "Al", "Al", "Al", "Au", "Au", "Au", "Au"], "cartesian_positions_angstrom": [[-4.385, 7.487, -17.147], [-5.412, 12.468, -17.141], [-2.362, 9.462, -17.098], [-8.412, 15.478, -17.092], [0.649, 6.466, -17.049], [-7.427, 10.465, -17.079], [-1.388, 4.421, -17.036], [-4.891, 9.982, -17.139], [1.128, 3.933, -17.0], [-7.923, 12.971, -17.048], [-10.45, 13.431, -16.956], [-1.845, 6.975, -16.979], [-3.065, 5.83, -15.057], [-5.48, 6.558, -15.0], [-8.39, 9.404, -14.972], [-6.89, 13.899, -14.915], [0.088, 2.885, -14.909], [2.075, 4.928, -14.843], [-2.395, 3.425, -14.836], [-11.46, 12.357, -14.851], [-5.868, 9.024, -14.922], [-8.907, 11.923, -14.902], [-3.945, 10.904, -14.915], [-1.69, 8.107, -14.512], [-3.952, 7.933, -13.166], [-3.88, 3.922, -12.824], [-4.971, 12.077, -12.744], [-7.523, 12.121, -12.712], [0.813, 3.964, -12.673], [3.456, 4.004, -12.566], [-4.1, 9.961, -11.558], [-3.976, 6.018, -11.516], [0.094, 5.968, -11.378], [-8.123, 10.035, -11.403], [0.042, 2.017, -11.28], [-8.062, 14.03, -11.244], [-2.023, 10.029, -10.112], [-1.991, 5.993, -10.024], [-6.058, 9.928, -10.02], [-1.985, 2.08, -9.876], [-10.051, 10.12, -9.879], [-10.038, 13.96, -9.824], [-1.999, 8.03, -8.628], [-6.024, 12.004, -8.603], [-6.036, 7.955, -8.571], [2.026, 4.022, -8.52], [-2.019, 4.072, -8.485], [-10.035, 12.024, -8.374], [-4.004, 8.012, -7.164], [-4.026, 12.006, -7.141], [-0.034, 8.052, -7.117], [0.008, 4.039, -7.099], [-7.978, 12.017, -7.078], [3.985, 4.007, -7.039], [-8.02, 9.999, -5.687], [-8.021, 14.029, -5.659], [-4.017, 6.033, -5.689], [-4.017, 10.01, -5.702], [-0.004, 2.027, -5.67], [-0.001, 6.042, -5.682], [-2.007, 10.033, -4.257], [-6.02, 10.033, -4.257], [2.007, 6.02, -4.257], [-2.007, 6.02, -4.257], [-6.02, 14.047, -4.257], [2.007, 2.007, -4.257], [-6.02, 8.027, -2.838], [-6.02, 12.04, -2.838], [-2.007, 4.013, -2.838], [-2.007, 8.027, -2.838], [-10.033, 12.04, -2.838], [2.007, 4.013, -2.838], [0.0, 8.027, -1.419], [-4.013, 8.027, -1.419], [4.013, 4.013, -1.419], [0.0, 4.013, -1.419], [-4.013, 12.04, -1.419], [-8.027, 12.04, -1.419], [-4.013, 6.02, 0.0], [-4.013, 10.033, 0.0], [0.0, 2.007, 0.0], [0.0, 6.02, 0.0], [-8.027, 10.033, 0.0], [-8.027, 14.047, 0.0], [2.007, 6.02, 1.419], [-2.007, 6.02, 1.419], [-6.02, 14.047, 1.419], [2.007, 2.007, 1.419], [-2.007, 10.033, 1.419], [-6.02, 10.033, 1.419], [-2.007, 4.013, 2.838], [-2.007, 8.027, 2.838], [-10.033, 12.04, 2.838], [2.007, 4.013, 2.838], [-6.02, 8.027, 2.838], [-6.02, 12.04, 2.838], [4.013, 4.013, 4.257], [0.0, 4.013, 4.257], [-4.013, 12.04, 4.257], [-8.027, 12.04, 4.257], [0.0, 8.027, 4.257], [-4.013, 8.027, 4.257], [-0.02, 2.01, 5.673], [-0.02, 6.021, 5.685], [-7.992, 10.028, 5.689], [-8.01, 14.042, 5.662], [-4.024, 6.023, 5.691], [-3.99, 10.038, 5.703], [2.013, 2.035, 7.046], [-5.997, 14.003, 7.081], [1.982, 6.011, 7.107], [-2.03, 6.052, 7.122], [-5.985, 10.049, 7.144], [-1.99, 10.026, 7.165], [-10.019, 12.044, 8.386], [-2.062, 4.024, 8.498], [1.999, 3.992, 8.531], [-5.947, 8.046, 8.574], [-5.983, 12.049, 8.606], [-2.008, 8.021, 8.629], [-11.954, 12.044, 9.843], [-8.109, 12.061, 9.887], [-0.07, 3.986, 9.894], [-7.92, 8.07, 10.022], [0.024, 8.008, 10.033], [-4.005, 8.048, 10.114], [-8.007, 14.079, 11.264], [-0.007, 1.959, 11.311], [-8.019, 10.135, 11.411], [0.055, 5.923, 11.394], [-4.004, 5.987, 11.519], [-3.933, 10.128, 11.558], [2.024, 2.556, 12.598], [2.053, 5.199, 12.703], [-6.087, 13.546, 12.727], [-6.047, 10.996, 12.754], [-1.915, 5.872, 12.837], [-5.915, 5.954, 13.169], [-2.074, 7.713, 14.506], [-4.849, 9.95, 14.904], [-9.895, 10.907, 14.928], [-6.996, 7.874, 14.936], [-10.332, 13.456, 14.889], [-1.396, 4.393, 14.854], [1.118, 3.942, 14.879], [-7.857, 12.899, 14.961], [-0.846, 1.907, 14.94], [-7.366, 10.393, 14.992], [-4.532, 7.476, 15.011], [-3.803, 5.06, 15.067], [-0.932, 7.846, 16.984], [-11.388, 12.447, 17.016], [2.121, 4.886, 17.049], [-6.915, 13.937, 17.09], [-3.946, 10.898, 17.139], [-2.39, 3.386, 17.053], [-8.428, 9.429, 17.099], [-0.416, 5.355, 17.059], [-9.416, 14.422, 17.138], [-3.422, 8.372, 17.105], [-6.432, 11.428, 17.173], [-5.46, 6.376, 17.144], [-7.911, 12.936, 19.274], [1.118, 3.886, 19.244], [-1.91, 6.871, 19.201], [-4.922, 9.901, 19.307], [-0.914, 1.84, 19.258], [-3.938, 4.845, 19.197], [-6.948, 7.883, 19.303], [-9.95, 10.898, 19.286], [-1.407, 4.362, 19.239], [-4.425, 7.379, 19.255], [-7.435, 10.395, 19.29], [-10.443, 13.404, 19.267], [-11.436, 12.414, 21.446], [-2.403, 3.361, 21.403], [-5.419, 6.374, 21.42], [-8.431, 9.405, 21.467], [-0.417, 5.358, 21.413], [-3.426, 8.38, 21.415], [-6.438, 11.395, 21.452], [-9.443, 14.397, 21.444], [-0.911, 7.87, 21.37], [-3.921, 10.898, 21.457], [-6.926, 13.91, 21.459], [2.099, 4.872, 21.44], [1.134, 3.881, 23.631], [-1.902, 6.875, 23.536], [-4.922, 9.889, 23.607], [-7.919, 12.916, 23.63], [-3.923, 4.857, 23.53], [-6.952, 7.873, 23.622], [-9.964, 10.876, 23.646], [-0.907, 1.84, 23.624], [-4.421, 7.372, 23.576], [-7.429, 10.403, 23.628], [-10.436, 13.397, 23.614], [-1.411, 4.353, 23.578]]}}, {"contact_face": "(100)", "contact_strains_percent": [5.6, 5.6], "area_angstrom2": 80.5, "formula": "Al32Au20Ge95", "electron_barrier_eV": 0.7, "hole_barrier_eV": -0.05, "interface_energy_J_per_m2": 1.03, "k_mesh": [4, 4, 1], "largest_force_eV_per_angstrom": 0.062, "relaxation_settled": true, "thickest_mixed_layer_angstrom": 0.0, "contact_atoms": 52, "contact_atoms_over_3.6_angstrom_from_the_semiconductors": 28, "structure_from_the_learned_potential": {"lattice_angstrom": [[4.013, 8.027, 0.0], [-8.027, 4.013, 0.0], [-0.007, -2.023, 39.422]], "species": ["Au", "Au", "Au", "Au", "Al", "Al", "Al", "Al", "Al", "Al", "Al", "Al", "Au", "Au", "Au", "Au", "Ge", "Ge", "Ge", "Ge", "Ge", "Ge", "Ge", "Ge", "Ge", "Ge", "Ge", "Ge", "Ge", "Ge", "Ge", "Ge", "Ge", "Ge", "Ge", "Ge", "Ge", "Ge", "Ge", "Ge", "Ge", "Ge", "Ge", "Ge", "Ge", "Ge", "Ge", "Ge", "Ge", "Ge", "Ge", "Ge", "Ge", "Ge", "Ge", "Ge", "Ge", "Ge", "Ge", "Ge", "Ge", "Ge", "Ge", "Ge", "Ge", "Ge", "Ge", "Ge", "Ge", "Ge", "Ge", "Ge", "Ge", "Ge", "Ge", "Ge", "Ge", "Ge", "Ge", "Ge", "Ge", "Ge", "Ge", "Ge", "Ge", "Ge", "Ge", "Ge", "Ge", "Ge", "Ge", "Ge", "Ge", "Ge", "Ge", "Ge", "Ge", "Ge", "Ge", "Ge", "Ge", "Ge", "Ge", "Ge", "Ge", "Ge", "Ge", "Ge", "Ge", "Ge", "Ge", "Au", "Au", "Au", "Au", "Al", "Al", "Al", "Al", "Al", "Al", "Al", "Al", "Au", "Au", "Au", "Au", "Al", "Al", "Al", "Al", "Al", "Al", "Al", "Al", "Au", "Au", "Au", "Au", "Al", "Al", "Al", "Al", "Al", "Al", "Al", "Al"], "cartesian_positions_angstrom": [[2.014, 8.04, -16.933], [-4.006, 6.032, -16.939], [0.008, 4.027, -16.908], [-1.999, 10.046, -16.615], [-1.924, 5.387, -15.536], [-6.087, 6.68, -15.534], [0.731, 6.27, -15.505], [-0.713, 1.782, -15.507], [-4.551, 3.95, -15.469], [-3.459, 8.118, -15.47], [0.359, 9.27, -15.317], [-4.359, 10.823, -15.318], [-6.725, 4.543, -14.295], [-1.286, 7.525, -14.298], [-2.299, 3.266, -14.221], [2.317, 4.785, -14.217], [0.012, 4.021, -13.039], [-3.591, 7.988, -12.823], [-4.422, 4.065, -12.821], [3.336, 7.941, -12.688], [0.693, 8.123, -12.687], [-0.014, 2.045, -11.467], [0.034, 5.996, -11.465], [-4.006, 6.027, -11.417], [-4.014, 9.96, -11.37], [-3.995, 2.093, -11.37], [-1.978, 6.029, -10.005], [-6.034, 6.024, -10.002], [-1.998, 10.04, -9.948], [-1.974, 2.12, -9.95], [1.993, 5.924, -9.948], [2.013, 8.034, -8.603], [-2.008, 8.022, -8.545], [-6.007, 4.031, -8.544], [-6.029, 7.979, -8.498], [-1.986, 4.076, -8.499], [4.005, 8.034, -7.137], [0.017, 8.028, -7.138], [-4.006, 8.017, -7.102], [-4.011, 4.03, -7.102], [0.004, 4.018, -7.072], [0.002, 10.032, -5.693], [-4.012, 6.023, -5.67], [-4.013, 10.042, -5.693], [-0.004, 1.997, -5.678], [0.007, 6.038, -5.679], [2.007, 6.02, -4.257], [-2.007, 2.007, -4.257], [-2.007, 6.02, -4.257], [-2.007, 10.033, -4.257], [-6.02, 6.02, -4.257], [2.007, 8.027, -2.838], [-2.007, 4.013, -2.838], [-2.007, 8.027, -2.838], [-6.02, 4.013, -2.838], [-6.02, 8.027, -2.838], [-4.013, 8.027, -1.419], [0.0, 0.0, -1.419], [0.0, 4.013, -1.419], [0.0, 8.027, -1.419], [-4.013, 4.013, -1.419], [-4.013, 10.033, 0.0], [0.0, 2.007, 0.0], [0.0, 6.02, 0.0], [0.0, 10.033, 0.0], [-4.013, 6.02, 0.0], [-2.007, 6.02, 1.419], [-2.007, 10.033, 1.419], [-6.02, 6.02, 1.419], [2.007, 6.02, 1.419], [-2.007, 2.007, 1.419], [-2.007, 8.027, 2.838], [-6.02, 4.013, 2.838], [-6.02, 8.027, 2.838], [2.007, 8.027, 2.838], [-2.007, 4.013, 2.838], [0.0, 4.013, 4.257], [0.0, 8.027, 4.257], [-4.013, 4.013, 4.257], [-4.013, 8.027, 4.257], [0.0, 0.0, 4.257], [-0.018, 6.025, 5.679], [-0.008, 10.032, 5.693], [-4.012, 6.021, 5.694], [-4.003, 10.027, 5.679], [-0.003, 2.006, 5.671], [2.001, 6.016, 7.072], [-1.998, 2.005, 7.102], [-6.038, 6.013, 7.103], [-2.014, 10.017, 7.136], [-2.008, 6.03, 7.138], [2.054, 8.007, 8.499], [1.944, 4.024, 8.498], [-2.002, 4.002, 8.545], [-6.038, 4.015, 8.546], [-2.013, 8.024, 8.604], [-4.126, 8.042, 9.947], [0.098, 7.998, 9.951], [-4.02, 4.007, 9.949], [-4.02, 12.012, 10.004], [-0.01, 4.027, 10.004], [-4.101, 6.023, 11.368], [-3.944, 1.99, 11.374], [-0.008, 1.998, 11.417], [0.022, 6.038, 11.465], [-4.059, 10.0, 11.465], [-1.932, 9.346, 12.687], [-2.108, 6.698, 12.687], [-1.969, 2.424, 12.819], [-6.073, 5.597, 12.821], [1.991, 6.017, 13.039], [-5.27, 7.723, 14.216], [1.257, 8.323, 14.222], [-1.493, 4.719, 14.298], [-6.539, 3.303, 14.304], [-0.777, 9.676, 15.304], [-3.242, 6.368, 15.308], [-2.081, 2.545, 15.472], [-5.948, 5.478, 15.474], [-3.787, 9.312, 15.502], [-0.239, 6.739, 15.503], [0.643, 4.09, 15.547], [3.368, 7.957, 15.552], [-4.014, 4.009, 16.614], [2.001, 6.026, 16.912], [0.001, 2.01, 16.962], [-2.011, 8.025, 16.912], [-0.994, 10.077, 18.229], [2.989, 8.019, 18.336], [-3.025, 5.973, 18.228], [1.025, 4.024, 18.334], [-4.017, 9.023, 18.323], [-0.009, 7.035, 18.326], [-5.962, 4.97, 18.279], [-2.067, 3.06, 18.277], [-1.02, 5.034, 19.711], [-4.981, 7.005, 19.711], [0.968, 9.048, 19.711], [-2.994, 11.017, 19.71], [-0.053, 7.046, 21.184], [-3.958, 9.004, 21.183], [-2.004, 3.001, 21.091], [-6.021, 5.023, 21.092], [-2.972, 6.067, 21.137], [1.005, 4.006, 21.108], [-1.046, 9.982, 21.137], [3.002, 8.031, 21.108]]}, "structure_relaxed_in_r2scan": {"lattice_angstrom": [[4.013, 8.027, 0.0], [-8.027, 4.013, 0.0], [-0.009, -2.015, 39.369]], "species": ["Au", "Au", "Au", "Au", "Al", "Al", "Al", "Al", "Al", "Al", "Al", "Al", "Au", "Au", "Au", "Au", "Ge", "Ge", "Ge", "Ge", "Ge", "Ge", "Ge", "Ge", "Ge", "Ge", "Ge", "Ge", "Ge", "Ge", "Ge", "Ge", "Ge", "Ge", "Ge", "Ge", "Ge", "Ge", "Ge", "Ge", "Ge", "Ge", "Ge", "Ge", "Ge", "Ge", "Ge", "Ge", "Ge", "Ge", "Ge", "Ge", "Ge", "Ge", "Ge", "Ge", "Ge", "Ge", "Ge", "Ge", "Ge", "Ge", "Ge", "Ge", "Ge", "Ge", "Ge", "Ge", "Ge", "Ge", "Ge", "Ge", "Ge", "Ge", "Ge", "Ge", "Ge", "Ge", "Ge", "Ge", "Ge", "Ge", "Ge", "Ge", "Ge", "Ge", "Ge", "Ge", "Ge", "Ge", "Ge", "Ge", "Ge", "Ge", "Ge", "Ge", "Ge", "Ge", "Ge", "Ge", "Ge", "Ge", "Ge", "Ge", "Ge", "Ge", "Ge", "Ge", "Ge", "Ge", "Ge", "Au", "Au", "Au", "Au", "Al", "Al", "Al", "Al", "Al", "Al", "Al", "Al", "Au", "Au", "Au", "Au", "Al", "Al", "Al", "Al", "Al", "Al", "Al", "Al", "Au", "Au", "Au", "Au", "Al", "Al", "Al", "Al", "Al", "Al", "Al", "Al"], "cartesian_positions_angstrom": [[2.012, 8.034, -16.928], [-4.007, 6.026, -16.897], [0.008, 4.022, -16.894], [-2.001, 10.039, -16.632], [-1.92, 5.425, -15.502], [-6.095, 6.627, -15.503], [0.726, 6.304, -15.475], [-0.715, 1.74, -15.475], [-4.578, 3.931, -15.443], [-3.44, 8.124, -15.444], [0.361, 9.28, -15.311], [-4.364, 10.801, -15.31], [-6.75, 4.499, -14.25], [-1.269, 7.556, -14.252], [-2.284, 3.29, -14.237], [2.292, 4.748, -14.24], [0.005, 4.016, -13.023], [-3.612, 8.018, -12.809], [-4.408, 4.028, -12.808], [3.324, 7.948, -12.639], [0.696, 8.108, -12.638], [-0.032, 2.05, -11.437], [0.04, 5.98, -11.436], [-4.01, 6.022, -11.428], [-4.023, 9.976, -11.334], [-3.996, 2.068, -11.335], [-1.986, 6.025, -9.998], [-6.035, 6.02, -9.998], [-2.003, 10.035, -9.93], [-1.987, 2.116, -9.92], [1.994, 5.915, -9.919], [2.01, 8.028, -8.595], [-2.018, 8.012, -8.537], [-6.003, 4.032, -8.537], [-6.038, 7.966, -8.484], [-1.983, 4.077, -8.484], [4.007, 8.032, -7.135], [0.011, 8.024, -7.135], [-4.011, 8.012, -7.098], [-4.011, 4.03, -7.097], [0.002, 4.015, -7.061], [0.002, 10.03, -5.693], [-4.013, 6.021, -5.666], [-4.015, 10.038, -5.693], [-0.006, 1.994, -5.675], [0.006, 6.035, -5.676], [2.007, 6.02, -4.257], [-2.007, 2.007, -4.257], [-2.007, 6.02, -4.257], [-2.007, 10.033, -4.257], [-6.02, 6.02, -4.257], [2.007, 8.027, -2.838], [-2.007, 4.013, -2.838], [-2.007, 8.027, -2.838], [-6.02, 4.013, -2.838], [-6.02, 8.027, -2.838], [-4.013, 8.027, -1.419], [0.0, 0.0, -1.419], [0.0, 4.013, -1.419], [0.0, 8.027, -1.419], [-4.013, 4.013, -1.419], [-4.013, 10.033, 0.0], [0.0, 2.007, 0.0], [0.0, 6.02, 0.0], [0.0, 10.033, 0.0], [-4.013, 6.02, 0.0], [-2.007, 6.02, 1.419], [-2.007, 10.033, 1.419], [-6.02, 6.02, 1.419], [2.007, 6.02, 1.419], [-2.007, 2.007, 1.419], [-2.007, 8.027, 2.838], [-6.02, 4.013, 2.838], [-6.02, 8.027, 2.838], [2.007, 8.027, 2.838], [-2.007, 4.013, 2.838], [0.0, 4.013, 4.257], [0.0, 8.027, 4.257], [-4.013, 4.013, 4.257], [-4.013, 8.027, 4.257], [0.0, 0.0, 4.257], [-0.017, 6.026, 5.676], [-0.006, 10.031, 5.694], [-4.013, 6.021, 5.694], [-4.003, 10.026, 5.676], [-0.003, 2.006, 5.666], [2.003, 6.019, 7.061], [-1.994, 2.006, 7.1], [-6.04, 6.018, 7.1], [-2.014, 10.024, 7.136], [-2.005, 6.027, 7.136], [2.063, 8.006, 8.484], [1.938, 4.031, 8.484], [-1.998, 4.0, 8.54], [-6.04, 4.023, 8.541], [-2.012, 8.025, 8.597], [-4.13, 8.037, 9.919], [0.104, 8.012, 9.921], [-4.019, 4.011, 9.942], [-4.016, 12.018, 10.0], [-0.01, 4.032, 10.0], [-4.079, 6.035, 11.346], [-3.962, 1.987, 11.347], [-0.008, 2.004, 11.428], [0.034, 6.058, 11.434], [-4.063, 9.99, 11.432], [-1.942, 9.347, 12.644], [-2.089, 6.706, 12.645], [-1.995, 2.411, 12.818], [-6.046, 5.614, 12.818], [2.0, 6.02, 13.02], [-5.318, 7.747, 14.246], [1.296, 8.305, 14.25], [-1.534, 4.75, 14.268], [-6.5, 3.276, 14.269], [-0.763, 9.674, 15.32], [-3.26, 6.378, 15.319], [-2.098, 2.58, 15.463], [-5.938, 5.447, 15.462], [-3.755, 9.308, 15.494], [-0.27, 6.746, 15.495], [0.588, 4.088, 15.525], [3.418, 7.955, 15.526], [-4.018, 4.013, 16.647], [2.001, 6.024, 16.906], [-0.004, 2.009, 16.943], [-2.013, 8.027, 16.93], [-1.015, 10.088, 18.226], [2.989, 8.04, 18.32], [-3.007, 5.964, 18.225], [1.018, 4.006, 18.317], [-4.01, 9.008, 18.338], [-0.015, 7.049, 18.338], [-5.982, 4.962, 18.264], [-2.054, 3.066, 18.264], [-1.019, 5.029, 19.698], [-4.984, 6.993, 19.696], [0.962, 9.062, 19.698], [-3.003, 11.025, 19.699], [-0.064, 7.036, 21.167], [-3.956, 9.017, 21.168], [-2.018, 3.005, 21.068], [-6.012, 5.021, 21.068], [-2.973, 6.054, 21.115], [1.01, 4.019, 21.07], [-1.05, 9.997, 21.116], [2.995, 8.022, 21.071]]}}, {"contact_face": "(110)", "contact_strains_percent": [0.2, -5.6], "area_angstrom2": 96.6, "formula": "Al56Au28Ge108", "electron_barrier_eV": 0.73, "hole_barrier_eV": -0.08, "interface_energy_J_per_m2": 0.97, "k_mesh": [4, 2, 1], "largest_force_eV_per_angstrom": 0.022, "relaxation_settled": true, "thickest_mixed_layer_angstrom": 0.0, "contact_atoms": 84, "contact_atoms_over_3.6_angstrom_from_the_semiconductors": 62, "structure_from_the_learned_potential": {"lattice_angstrom": [[8.027, 0.0, 0.0], [0.0, 12.04, 0.0], [2.501, 1.274, 41.476]], "species": ["Al", "Al", "Al", "Al", "Au", "Au", "Al", "Al", "Al", "Al", "Au", "Au", "Al", "Al", "Al", "Al", "Au", "Au", "Au", "Au", "Al", "Al", "Al", "Al", "Ge", "Ge", "Ge", "Ge", "Ge", "Ge", "Ge", "Ge", "Ge", "Ge", "Ge", "Ge", "Ge", "Ge", "Ge", "Ge", "Ge", "Ge", "Ge", "Ge", "Ge", "Ge", "Ge", "Ge", "Ge", "Ge", "Ge", "Ge", "Ge", "Ge", "Ge", "Ge", "Ge", "Ge", "Ge", "Ge", "Ge", "Ge", "Ge", "Ge", "Ge", "Ge", "Ge", "Ge", "Ge", "Ge", "Ge", "Ge", "Ge", "Ge", "Ge", "Ge", "Ge", "Ge", "Ge", "Ge", "Ge", "Ge", "Ge", "Ge", "Ge", "Ge", "Ge", "Ge", "Ge", "Ge", "Ge", "Ge", "Ge", "Ge", "Ge", "Ge", "Ge", "Ge", "Ge", "Ge", "Ge", "Ge", "Ge", "Ge", "Ge", "Ge", "Ge", "Ge", "Ge", "Ge", "Ge", "Ge", "Ge", "Ge", "Ge", "Ge", "Ge", "Ge", "Ge", "Ge", "Ge", "Ge", "Ge", "Ge", "Ge", "Ge", "Ge", "Ge", "Ge", "Ge", "Ge", "Ge", "Al", "Al", "Au", "Au", "Al", "Al", "Al", "Al", "Al", "Al", "Au", "Au", "Au", "Au", "Al", "Al", "Au", "Au", "Al", "Al", "Al", "Al", "Al", "Al", "Al", "Al", "Al", "Al", "Al", "Al", "Al", "Al", "Au", "Au", "Au", "Au", "Al", "Al", "Al", "Al", "Al", "Al", "Al", "Al", "Au", "Au", "Au", "Au", "Al", "Al", "Al", "Al", "Al", "Al", "Al", "Al", "Au", "Au", "Au", "Au"], "cartesian_positions_angstrom": [[5.017, 1.583, -15.702], [1.004, 1.583, -15.702], [1.004, 10.472, -15.706], [5.017, 10.472, -15.706], [7.038, 12.047, -15.702], [3.024, 12.047, -15.702], [4.998, 7.614, -15.586], [0.984, 7.614, -15.586], [4.998, 4.449, -15.584], [0.985, 4.448, -15.584], [7.002, 6.03, -15.572], [2.989, 6.03, -15.572], [3.016, 1.448, -13.6], [7.029, 1.448, -13.6], [3.013, 10.624, -13.59], [7.027, 10.624, -13.59], [5.046, 2.951, -13.457], [1.032, 2.951, -13.457], [5.044, 9.117, -13.456], [1.03, 9.117, -13.456], [7.055, 4.526, -13.436], [3.042, 4.526, -13.436], [7.054, 7.538, -13.436], [3.041, 7.538, -13.436], [7.735, 6.031, -11.517], [3.721, 6.031, -11.516], [4.246, 10.743, -11.313], [0.232, 10.743, -11.313], [0.227, 1.313, -11.318], [4.24, 1.313, -11.318], [5.789, 6.028, -10.09], [1.775, 6.028, -10.09], [6.211, 10.149, -9.932], [2.198, 10.149, -9.932], [6.206, 1.904, -9.935], [2.192, 1.904, -9.934], [1.953, 8.043, -8.63], [5.966, 8.043, -8.63], [5.966, 4.01, -8.632], [1.954, 4.011, -8.632], [6.128, 12.047, -8.376], [2.115, 12.047, -8.376], [7.982, 8.037, -7.168], [3.968, 8.038, -7.167], [7.982, 4.01, -7.17], [3.969, 4.009, -7.169], [0.088, 12.044, -7.001], [4.101, 0.004, -7.0], [4.016, 2.041, -5.667], [4.011, 6.023, -5.718], [4.015, 10.007, -5.666], [0.002, 2.041, -5.667], [-0.002, 6.023, -5.718], [0.002, 10.006, -5.667], [6.02, 10.033, -4.257], [6.02, 2.007, -4.257], [6.02, 6.02, -4.257], [2.007, 10.033, -4.257], [2.007, 2.007, -4.257], [2.007, 6.02, -4.257], [6.02, 12.04, -2.838], [6.02, 4.013, -2.838], [6.02, 8.027, -2.838], [2.007, 12.04, -2.838], [2.007, 4.013, -2.838], [2.007, 8.027, -2.838], [0.0, 8.027, -1.419], [0.0, 0.0, -1.419], [0.0, 4.013, -1.419], [4.013, 8.027, -1.419], [4.013, 0.0, -1.419], [4.013, 4.013, -1.419], [0.0, 10.033, 0.0], [0.0, 2.007, 0.0], [0.0, 6.02, 0.0], [4.013, 10.033, 0.0], [4.013, 2.007, 0.0], [4.013, 6.02, 0.0], [2.007, 6.02, 1.419], [2.007, 10.033, 1.419], [2.007, 2.007, 1.419], [6.02, 6.02, 1.419], [6.02, 10.033, 1.419], [6.02, 2.007, 1.419], [2.007, 8.027, 2.838], [2.007, 12.04, 2.838], [2.007, 4.013, 2.838], [6.02, 8.027, 2.838], [6.02, 12.04, 2.838], [6.02, 4.013, 2.838], [4.013, 4.013, 4.257], [4.013, 8.027, 4.257], [4.013, 0.0, 4.257], [8.027, 4.013, 4.257], [8.027, 8.027, 4.257], [8.027, 0.0, 4.257], [4.014, 5.994, 5.681], [4.006, 10.044, 5.654], [4.01, 2.02, 5.716], [8.027, 5.994, 5.681], [8.019, 10.044, 5.654], [8.023, 2.02, 5.716], [1.999, 10.053, 7.056], [6.012, 10.053, 7.057], [6.02, 5.951, 7.104], [2.008, 5.952, 7.104], [6.014, 2.036, 7.171], [2.001, 2.036, 7.171], [2.05, 8.012, 8.392], [6.064, 8.012, 8.392], [6.008, 12.028, 8.535], [1.994, 12.028, 8.535], [1.957, 4.021, 8.686], [5.972, 4.021, 8.686], [4.065, 8.007, 9.766], [0.052, 8.007, 9.767], [8.013, 0.007, 9.967], [3.999, 0.006, 9.966], [3.95, 4.026, 10.184], [7.964, 4.026, 10.185], [4.198, 9.953, 11.246], [0.184, 9.953, 11.246], [3.978, 6.211, 11.441], [7.991, 6.211, 11.441], [7.885, 1.907, 11.546], [3.872, 1.907, 11.546], [2.214, 9.476, 12.619], [6.227, 9.476, 12.619], [1.958, 6.884, 12.757], [5.971, 6.884, 12.757], [1.828, 1.572, 12.922], [5.841, 1.572, 12.923], [1.426, 11.905, 14.794], [5.439, 11.905, 14.794], [3.406, 10.28, 14.92], [7.42, 10.28, 14.92], [5.604, 5.849, 15.018], [1.59, 5.849, 15.018], [5.417, 8.701, 15.012], [1.404, 8.701, 15.012], [1.588, 2.842, 15.023], [5.601, 2.842, 15.023], [7.616, 4.339, 15.132], [3.602, 4.339, 15.132], [1.481, 1.25, 17.067], [5.494, 1.25, 17.067], [3.48, 11.731, 17.049], [7.494, 11.731, 17.049], [5.498, 7.317, 17.149], [1.485, 7.317, 17.149], [3.474, 8.897, 17.134], [7.488, 8.897, 17.134], [7.507, 2.802, 17.172], [3.494, 2.802, 17.172], [7.508, 5.777, 17.216], [3.494, 5.777, 17.216], [5.496, 5.876, 19.34], [5.496, 11.904, 19.275], [1.483, 5.876, 19.34], [1.482, 11.904, 19.275], [1.483, 8.743, 19.326], [1.483, 2.685, 19.289], [5.496, 8.743, 19.326], [5.496, 2.685, 19.289], [7.503, 4.28, 19.303], [7.504, 10.328, 19.28], [3.49, 4.28, 19.303], [3.491, 10.328, 19.28], [3.493, 2.872, 21.487], [3.494, 8.892, 21.476], [7.506, 2.872, 21.487], [7.507, 8.892, 21.476], [7.508, 5.72, 21.494], [7.506, 11.729, 21.467], [3.495, 5.72, 21.494], [3.492, 11.729, 21.467], [5.5, 1.28, 21.468], [5.502, 7.306, 21.493], [1.487, 1.28, 21.468], [1.489, 7.306, 21.493], [1.489, 11.876, 23.611], [1.486, 5.901, 23.689], [5.502, 11.876, 23.611], [5.5, 5.901, 23.689], [5.503, 2.728, 23.616], [5.5, 8.706, 23.687], [1.489, 2.728, 23.616], [1.486, 8.706, 23.687], [3.496, 10.286, 23.667], [3.496, 4.319, 23.678], [7.509, 10.286, 23.667], [7.509, 4.319, 23.678]]}, "structure_relaxed_in_r2scan": {"lattice_angstrom": [[8.027, 0.0, 0.0], [0.0, 12.04, 0.0], [1.973, 1.352, 41.503]], "species": ["Al", "Al", "Al", "Al", "Au", "Au", "Al", "Al", "Al", "Al", "Au", "Au", "Al", "Al", "Al", "Al", "Au", "Au", "Au", "Au", "Al", "Al", "Al", "Al", "Ge", "Ge", "Ge", "Ge", "Ge", "Ge", "Ge", "Ge", "Ge", "Ge", "Ge", "Ge", "Ge", "Ge", "Ge", "Ge", "Ge", "Ge", "Ge", "Ge", "Ge", "Ge", "Ge", "Ge", "Ge", "Ge", "Ge", "Ge", "Ge", "Ge", "Ge", "Ge", "Ge", "Ge", "Ge", "Ge", "Ge", "Ge", "Ge", "Ge", "Ge", "Ge", "Ge", "Ge", "Ge", "Ge", "Ge", "Ge", "Ge", "Ge", "Ge", "Ge", "Ge", "Ge", "Ge", "Ge", "Ge", "Ge", "Ge", "Ge", "Ge", "Ge", "Ge", "Ge", "Ge", "Ge", "Ge", "Ge", "Ge", "Ge", "Ge", "Ge", "Ge", "Ge", "Ge", "Ge", "Ge", "Ge", "Ge", "Ge", "Ge", "Ge", "Ge", "Ge", "Ge", "Ge", "Ge", "Ge", "Ge", "Ge", "Ge", "Ge", "Ge", "Ge", "Ge", "Ge", "Ge", "Ge", "Ge", "Ge", "Ge", "Ge", "Ge", "Ge", "Ge", "Ge", "Ge", "Ge", "Al", "Al", "Au", "Au", "Al", "Al", "Al", "Al", "Al", "Al", "Au", "Au", "Au", "Au", "Al", "Al", "Au", "Au", "Al", "Al", "Al", "Al", "Al", "Al", "Al", "Al", "Al", "Al", "Al", "Al", "Al", "Al", "Au", "Au", "Au", "Au", "Al", "Al", "Al", "Al", "Al", "Al", "Al", "Al", "Au", "Au", "Au", "Au", "Al", "Al", "Al", "Al", "Al", "Al", "Al", "Al", "Au", "Au", "Au", "Au"], "cartesian_positions_angstrom": [[5.636, 1.605, -15.77], [1.622, 1.605, -15.77], [1.621, 10.569, -15.766], [5.635, 10.569, -15.766], [7.645, 12.107, -15.692], [3.632, 12.107, -15.692], [5.628, 7.603, -15.785], [1.614, 7.603, -15.785], [5.628, 4.596, -15.79], [1.614, 4.596, -15.79], [7.635, 6.094, -15.726], [3.622, 6.094, -15.726], [3.666, 1.58, -13.646], [7.679, 1.58, -13.646], [3.656, 10.581, -13.659], [7.669, 10.581, -13.659], [5.672, 3.143, -13.721], [1.659, 3.143, -13.721], [5.658, 9.023, -13.702], [1.644, 9.023, -13.702], [7.674, 4.669, -13.559], [3.661, 4.669, -13.559], [7.662, 7.481, -13.526], [3.648, 7.481, -13.526], [7.874, 6.039, -11.477], [3.861, 6.039, -11.477], [3.981, 10.767, -11.189], [-0.032, 10.767, -11.189], [-0.042, 1.252, -11.198], [3.971, 1.252, -11.198], [5.887, 6.02, -10.072], [1.873, 6.02, -10.072], [5.988, 10.125, -9.907], [1.975, 10.125, -9.907], [5.98, 1.897, -9.915], [1.967, 1.897, -9.915], [1.938, 8.025, -8.606], [5.952, 8.025, -8.606], [5.951, 4.005, -8.618], [1.937, 4.005, -8.618], [5.981, 12.034, -8.371], [1.968, 12.034, -8.371], [7.97, 8.025, -7.155], [3.957, 8.025, -7.155], [7.97, 4.008, -7.163], [3.957, 4.008, -7.163], [-0.034, 12.036, -6.999], [3.98, -0.004, -6.999], [4.004, 2.035, -5.669], [4.003, 6.016, -5.713], [4.004, 10.0, -5.667], [-0.009, 2.035, -5.669], [-0.01, 6.016, -5.712], [-0.01, 10.0, -5.667], [6.02, 10.033, -4.257], [6.02, 2.007, -4.257], [6.02, 6.02, -4.257], [2.007, 10.033, -4.257], [2.007, 2.007, -4.257], [2.007, 6.02, -4.257], [6.02, 12.04, -2.838], [6.02, 4.013, -2.838], [6.02, 8.027, -2.838], [2.007, 12.04, -2.838], [2.007, 4.013, -2.838], [2.007, 8.027, -2.838], [0.0, 8.027, -1.419], [0.0, 0.0, -1.419], [0.0, 4.013, -1.419], [4.013, 8.027, -1.419], [4.013, 0.0, -1.419], [4.013, 4.013, -1.419], [0.0, 10.033, 0.0], [0.0, 2.007, 0.0], [0.0, 6.02, 0.0], [4.013, 10.033, 0.0], [4.013, 2.007, 0.0], [4.013, 6.02, 0.0], [2.007, 6.02, 1.419], [2.007, 10.033, 1.419], [2.007, 2.007, 1.419], [6.02, 6.02, 1.419], [6.02, 10.033, 1.419], [6.02, 2.007, 1.419], [2.007, 8.027, 2.838], [2.007, 12.04, 2.838], [2.007, 4.013, 2.838], [6.02, 8.027, 2.838], [6.02, 12.04, 2.838], [6.02, 4.013, 2.838], [4.013, 4.013, 4.257], [4.013, 8.027, 4.257], [4.013, 0.0, 4.257], [8.027, 4.013, 4.257], [8.027, 8.027, 4.257], [8.027, 0.0, 4.257], [3.989, 5.991, 5.674], [3.987, 10.039, 5.664], [3.986, 1.996, 5.706], [8.003, 5.991, 5.674], [8.0, 10.039, 5.664], [7.999, 1.995, 5.706], [1.974, 10.014, 7.073], [5.987, 10.014, 7.073], [5.99, 5.928, 7.091], [1.977, 5.928, 7.091], [5.986, 1.951, 7.154], [1.972, 1.951, 7.154], [1.976, 7.971, 8.408], [5.99, 7.971, 8.408], [5.958, 11.96, 8.578], [1.945, 11.96, 8.578], [1.943, 3.947, 8.599], [5.956, 3.947, 8.599], [3.981, 7.943, 9.782], [-0.032, 7.943, 9.782], [7.956, -0.105, 10.023], [3.942, -0.105, 10.023], [3.939, 3.914, 10.055], [7.952, 3.914, 10.055], [4.008, 9.833, 11.338], [-0.005, 9.833, 11.338], [3.976, 6.03, 11.317], [7.99, 6.03, 11.317], [7.894, 1.874, 11.502], [3.881, 1.874, 11.502], [2.004, 9.161, 12.616], [6.018, 9.161, 12.616], [1.968, 6.631, 12.614], [5.982, 6.631, 12.614], [1.855, 1.714, 12.9], [5.868, 1.714, 12.9], [1.614, 12.206, 14.89], [5.627, 12.206, 14.89], [3.62, 10.646, 15.08], [7.633, 10.646, 15.08], [5.681, 6.062, 15.02], [1.668, 6.062, 15.02], [5.636, 9.076, 15.091], [1.623, 9.076, 15.091], [1.665, 2.982, 15.03], [5.678, 2.982, 15.03], [7.691, 4.498, 15.152], [3.677, 4.498, 15.152], [1.605, 1.492, 17.143], [5.618, 1.492, 17.143], [3.609, 12.019, 17.183], [7.622, 12.019, 17.183], [5.628, 7.536, 17.105], [1.615, 7.536, 17.105], [3.615, 9.081, 17.16], [7.628, 9.081, 17.16], [7.626, 2.99, 17.201], [3.613, 2.99, 17.201], [7.632, 6.006, 17.189], [3.619, 6.006, 17.189], [5.605, 6.084, 19.29], [5.604, 12.104, 19.31], [1.592, 6.084, 19.29], [1.59, 12.104, 19.31], [1.591, 8.917, 19.309], [1.591, 2.885, 19.336], [5.604, 8.917, 19.309], [5.604, 2.885, 19.336], [7.611, 4.493, 19.275], [7.611, 10.513, 19.282], [3.597, 4.493, 19.275], [3.598, 10.513, 19.282], [3.582, 3.03, 21.443], [3.582, 9.05, 21.445], [7.596, 3.03, 21.443], [7.596, 9.05, 21.445], [7.595, 5.899, 21.469], [7.595, 11.917, 21.469], [3.582, 5.899, 21.469], [3.582, 11.917, 21.469], [5.587, 1.455, 21.478], [5.587, 7.474, 21.434], [1.574, 1.455, 21.478], [1.574, 7.474, 21.434], [1.58, 12.058, 23.606], [1.58, 6.05, 23.583], [5.594, 12.058, 23.606], [5.593, 6.05, 23.583], [5.593, 2.85, 23.621], [5.591, 8.865, 23.601], [1.58, 2.85, 23.621], [1.578, 8.865, 23.601], [3.585, 10.462, 23.631], [3.586, 4.443, 23.634], [7.599, 10.462, 23.631], [7.6, 4.443, 23.634]]}}], "notes_on_the_results": {"notes": ["at hole barriers under 0.02 eV the Fermi level is inside r²SCAN's own valence band, whose holes may hold the barrier up", "the search could add or remove atoms at the chemical potentials given, as if from a reservoir, and the interface energy includes what that gained; had the two crystals been their only source, with pure elements left over, the same cells would give 1.11 J/m², or less if those elements reacted in turn"]}, "run_times": ["structure search with the learned potential PET-MAD, 5 runs (128 to 198 atoms): 431 to 833 s each on 16 vCPUs (AMD EPYC, Intel Xeon).", "r²SCAN relaxation in our DFT code, 3 runs (128 to 192 atoms): 115 to 756 s each on 16 vCPUs (AMD EPYC, Intel Xeon).", "r²SCAN single point in our DFT code (128 atoms): 833 s on 16 vCPUs (AMD EPYC).", "r²SCAN relaxation in our DFT code (198 atoms): 116 s on 60 vCPUs (Intel Xeon).", "r²SCAN single point in our DFT code, 3 runs (147 to 198 atoms): 113 to 184 s each on 60 vCPUs (AMD EPYC, Intel Xeon)."]}